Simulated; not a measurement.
{"material": "amorphous SiO₂/largely crystalline HfO₂ with an oxide layer of Lu", "family": "dipole layers between amorphous silica and largely crystalline hafnia", "design": {"dopant": "Lu", "codopant": null, "share": 50}, "added_cations_1e14_per_cm2": {"Lu": 7.26}, "method": "Learned potentials made this structure. NEP89 quenched the two films, and PET-MAD relaxed them, and then, with every mass set to 25 u, melted the middle of the stack at 5000 K, held it at 3200 K for 4.5 ps, cooled it to 1400 K in 9 ps and then to 100 K, and relaxed it. r²SCAN in our DFT code at 500 eV (PAW, Γ point, dipole correction) then relaxed it for up to 12 steps, towards 0.12 eV/Å. Atoms tagged 0 stayed where the potentials put them, and those tagged 2 moved as one body. The undoped stacks' and crystalline oxides' values were calculated beforehand in our DFT code, with the same PAW files. A threshold shift is the vacuum step of a blank, which is the same stack with a layer of HfO₂, less this stack's.", "check_against_measurements": {"summary": "This method missed its check against measured shifts twice. At first, against the stack with no layer, only three of La, Al, Y, Mg and Sc had the right sign, where four were asked. The blank was brought in after that, and Ti, Ta, Sr and three lanthanides were tried, the last with Y standing in for them in the melt. Differences between layers were then 0.32 V off (root mean square), where 0.25 was allowed and predicting no change gives 0.44. Against the blank, ten of the 11 shifts were too negative, and two of the three measured as positive weren't reproduced. The most negative shift was about twice the largest reported for it, and for the four new elements with negative measured shifts, differences were no better than predicting none. So the check supports a large change's direction, and not its size. Most measured doses are unknown, and two values are inferred from abstracts. The other elements, and the gap, thickness and energy, are unchecked.", "properties": {"threshold shift": {"bar": "missed, with differences between layers 0.32 V off, where 0.25 was allowed and predicting no change gives 0.44, and two of three measured positive shifts not reproduced", "least_change_taken_as_resolved": "0.75 V"}}}, "limits": "There is no silicon channel, gate metal or fixed charge, and the layer was put at the interface by hand. The potentials have no explicit long-range electrostatics. PET-MAD's energies favour large dipoles more than r²SCAN's do, so it probably exaggerates differences between layers. The slab's free faces can set its gap. The melt's height is fixed by an assumed volume for each oxide, which the added thickness mostly repeats.", "zero_of_the_shifts": "The blank only adds HfO₂ to HfO₂, which should shift nothing, yet its vacuum step lies 0.26 ± 0.05 V from that of the stack with no layer, for an unknown cause. So the zero of these shifts is unsure by about that much, and those from the blank were mostly more negative than the measured ones. This layer's mean shift is negative from the blank and positive from the stack with no layer, so the calculation doesn't show which way it moves a threshold.", "cells": 128, "threshold_shift_V": {"mean": -0.252, "standard_error": 0.076}, "added_thickness_angstrom": {"mean": 2.473, "standard_error": 0.021}, "slab_gap_r2SCAN_plus_HSE06_opening_eV": {"mean": 4.986, "standard_error": 0.039}, "energy_per_cation_from_crystalline_oxide_eV": {"mean": 0.138, "standard_error": 0.03}, "single_cells_shifts_V": [0.29, 1.0, -1.27, -0.27, -1.08, -0.94, 0.11, -2.14, -0.71, -0.39, -1.11, 1.25, -2.68, 0.45, 0.88, -0.54, -0.43, -0.3, -0.45, 0.74, -0.44, -0.12, 0.95, -0.88, -0.19, 0.79, 0.09, 0.17, -1.5, 1.0, -1.47, -0.86, -0.11, 0.26, -0.17, -1.17, 0.34, 0.86, -0.12, -0.35, 0.02, -0.05, -1.27, -1.04, -0.52, 0.15, 0.9, 1.95, -1.43, 0.01, 0.76, -0.17, 0.82, 1.5, -0.05, 1.49, 0.77, -0.78, -0.11, -0.39, 0.3, -0.11, 0.67, -1.14, -1.47, -0.07, -0.15, -0.06, -0.35, -0.08, -0.41, 0.4, 0.48, -0.44, -1.22, -2.61, -1.38, -0.89, -0.26, -0.48, -1.33, -0.92, -1.45, -0.54, -0.37, 0.13, -0.22, -0.61, 0.08, -0.34, 0.22, -0.32, -0.89, -0.33, 0.34, 0.58, -1.23, -0.73, -1.48, -0.96, -1.14, -1.58, 0.89, -0.01, 1.21, -0.57, -0.51, 0.73, -1.45, 0.11, -1.04, -1.1, -0.93, 0.5, 1.67, -1.36, -0.32, -1.58, 0.48, 0.3, 0.04, -0.28, 1.42, -0.13, -0.44, 0.55, 0.11, -0.2], "report": "Means over 128 cells, each ± its standard error. Learned potentials melted, quenched and relaxed them, and r²SCAN relaxed their middles further.\nThreshold shift from the blank: −0.25 ± 0.08 V. Single cells scatter by 0.86 V, with quartiles of −0.89, −0.24 and +0.29 V.\nThat is a dipole of −0.09 ± 0.03 D for each added cation, counted positive where the hafnia's side is positive.\nFrom the stack with no layer, the shift would be +0.01 ± 0.07 V. The check against measurements didn't settle which zero is better.\nFormal ionic charges on the same atoms, with no electronic screening, would give −0.02 ± 0.32 V from the blank.\nIn 4 of the cells, HSE06 at fixed atoms moves the shift by −0.01 ± 0.02 V. That isn't included.\nNo measured shift was compared for Lu.\nLu: effective coordination number 5.2, with Lu–O bonds of 2.20 Å. Of its oxygens, 50% also bind Si and 57% Hf. Its depths have a standard deviation of 2.0 Å.\nAgainst the stack with no layer, Si–O–Si bridges change by −3.7 ± 0.2 a cell, and oxygens on just one Si by +7.5 ± 0.4. Against the blank, whose HfO₂ itself opens about two bridges, they change by −1.6 ± 0.2 and +3.4 ± 0.4.\nThickness added to the stack with no layer: +2.47 ± 0.02 Å. The melt was held 2.54 Å taller, by an assumed 35.0 Å³ for each added cation with its oxygen, so this thickness mostly repeats an input.\nGap of the whole slab: 4.99 ± 0.04 eV, against 5.09 in the blank. It is r²SCAN's mean of 3.92 eV, plus the 1.06 eV that HSE06 adds in 4 of the cells.\nIn r²SCAN the highest filled state lies 91% on O, 6% on Lu, with 22% in the two unmelted outer layers. In r²SCAN the lowest empty state lies 48% on O, 43% on Hf, 5% on Lu, with 59% in the two unmelted outer layers. A state's shares are as our DFT code divides it among the atoms, and another division would give other shares.\nEnergy to take in a cation from Lu₂O₃ (space group 206, relaxed in r²SCAN in VASP): +0.14 ± 0.03 eV. It includes what the fast quench leaves in the glass.\nr²SCAN's root mean square force on the melted atoms was 0.20 eV/Å before it relaxed them. The largest force left in a cell has a median of 0.11 eV/Å, and is at most 1.76.", "run_times": ["melt and quench of 2 cells with the learned potential PET-MAD, 64 runs (164 atoms): 2,737 to 4,659 s each on 4 vCPUs (AMD EPYC, Intel Xeon).", "r²SCAN relaxation in our DFT code, 128 runs (164 atoms): 130 to 1,307 s each on 16 vCPUs (AMD EPYC, Intel Xeon).", "HSE06 single point in our DFT code, 4 runs (164 atoms): 473 to 563 s each on 16 vCPUs (AMD EPYC)."]}